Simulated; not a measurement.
{"formula": "CaAgMgF6", "space_group": "P4_2nm", "property": "a calculation that gave no result", "of": {"calculation": "magnetocrystalline anisotropy", "settings": {"functional": "r2SCAN", "self-consistent": false}}, "method": {"name": "magnetocrystalline anisotropy, for the crystal as relaxed in r²SCAN", "program": "dft"}, "notes": ["The remaining notes are on the crystal's structure and ground state.", "r²SCAN can choose the wrong magnetic order, or give one to a crystal that really has none."], "caution": "The crystal's structure or ground state is in some doubt; see the notes after the results.", "structure": {"cell": {"a": 4.888, "c": 10.283}, "sites": [["Ag", "2a", 0, 0, 0], ["Ca", "2a", 0, 0, 0.3279], ["Mg", "2a", 0, 0, 0.6662], ["F", "4c", 0.185, 0.185, 0.8129], ["F", "4c", 0.1958, 0.1958, 0.5108], ["F", "4c", 0.2173, 0.2173, 0.1653]], "relaxed_in": "r²SCAN", "starting_structure": "a calculated one from the Alexandria database"}, "ground_state": {"method": "r²SCAN", "program": "dft", "energy_above_hull_meV_per_atom": 86, "magnetic_order": "antiferromagnetic"}, "notes_on_the_results": {"notes": ["The anisotropy is not settled, since second variation couldn't be solved, and self-consistent runs alone aren't made for an order of so low a symmetry. The finest k-mesh has 32 points, with a smearing of 0.05 eV.", "The remaining notes are on the crystal's structure and ground state.", "Without a U, the gap in r²SCAN of a compound with moments on an open d shell can be several times too narrow."]}, "run_times": {"this_calculation": ["r²SCAN single point with force-theorem magnetic anisotropy, stopped by an error (36 atoms, 32 k-points, spin-polarised): 3.5 min on 16 vCPUs (Intel Xeon).", "r²SCAN single point (36 atoms, 32 k-points, spin-polarised): 60 s on 16 vCPUs (Intel Xeon).", "pymatgen, Ewald sums of magnetic dipoles: 1 s on 4 vCPUs (AMD EPYC).", "Together these used 73 vCPU-minutes."]}}